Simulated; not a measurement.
{"formula": "NaF", "space_group": "Fm-3m", "property": "the formation energy and the cohesive energy", "method": {"name": "the RPA on formation and cohesion, starting from the crystal as relaxed in r²SCAN", "program": "VASP 6.6.1", "as_run": ["VASP calculated the energy by the RPA, with exact exchange, on r²SCAN's orbitals, for the structure that r²SCAN relaxed, and moved no atom."], "by_quantity": ["formation energy, cohesive energy: RPA"], "in_general": "Exact exchange plus correlation in the random-phase approximation (RPA), on r²SCAN's orbitals, for the relaxed crystal, its elements and most free atoms, without vibrations. It takes metals and magnets. In our tests it missed 41 measured formation enthalpies by 0.05 eV per atom on average, and r²SCAN by 0.07. Twelve light insulators' cohesive energies were 0.1 to 0.4 eV per atom below the measurements in Goldzak et al. (2022). VASP gives the exchange and correlation energies. In a second check, our DFT code repeats them for the crystal and most elements, but no free atom. Our own scripts combine and extrapolate runs with several cutoffs, k-meshes, boxes and frozen cores.", "caveats": ["In our tests the RPA bound most nonmagnetic oxides and fluorides too weakly, usually by under 0.1 eV per atom, and at worst by about 0.2.", "The error is judged from the changes with the k-mesh and from tests against a second program. The cohesive energy's error also has an allowance for the free atoms, which is largest, and partly a guess, for an open d shell. Both errors leave out the RPA's own error.", "The RPA's orbitals, r²SCAN's and not PBEsol's, were chosen here partly because they matched measured energies and volumes slightly better, in tests that may have included this crystal.", "In our tests on seven salts of Na, the RPA's formation energies on r²SCAN's orbitals were lower in VASP than in a second program, by 0.02 to 0.04 eV per atom."]}, "notes": ["VASP calculated the energy by the RPA, with exact exchange, on r²SCAN's orbitals, for the structure that r²SCAN relaxed, and moved no atom.", "The error is judged from the changes with the k-mesh and from tests against a second program. The cohesive energy's error also has an allowance for the free atoms, which is largest, and partly a guess, for an open d shell. Both errors leave out the RPA's own error. Between two forms of one formula the elements cancel, which usually leaves an error of 0.01 to 0.025 eV per atom. The calculations went as far as 125 k-points for NaF."], "structure": {"cell": {"a": 4.594}, "sites": [["Na", "4a", 0, 0, 0], ["F", "4b", 0.5, 0.5, 0.5]], "relaxed_in": "r²SCAN", "starting_structure": "a measured one from the Crystallography Open Database"}, "values": {"formation_energy_by_the_RPA_in_eV_per_atom": -2.96, "cohesive_energy_by_the_RPA_in_eV_per_atom": 3.83}, "notes_on_the_results": {"notes": ["Formation energy by the RPA: −2.96 ± 0.03 eV per atom, from bcc Na (space group Im-3m) and F₂ molecules, whose energies were found beforehand. Solid Na is as r²SCAN+rVV10 relaxed it.", "r²SCAN itself gives a formation energy of −2.951 eV per atom. In our tests the RPA bound most nonmagnetic oxides and fluorides too weakly, usually by under 0.1 eV per atom, and at worst by about 0.2.", "Cohesive energy by the RPA: 3.83 ± 0.05 eV per atom, from free atoms, without zero-point motion. For comparison, it gives 1.00 for bcc Na and 0.72 for F₂ molecules, in eV per atom.", "r²SCAN itself gives a cohesive energy of 3.93 eV per atom. On the same structure as the RPA, exact exchange alone gives 2.8 eV per atom."], "on_the_method": {"uncertainty_of_the_calculation": {"formation energy": "0.03 eV per atom", "cohesive energy": "0.05 eV per atom"}}}, "run_times": {"this_calculation": ["Choice of k-meshes: 2 s on 4 vCPUs (AMD EPYC).", "VASP, r²SCAN ground state, 4 runs (2 atoms): from 8 s (5×5×5 k-mesh) to 17 s (12×12×12 k-mesh) on 16 vCPUs (AMD EPYC), summing to 50 s.", "VASP, RPA@r²SCAN total energy with its ground state (2 atoms, 4×4×4 k-mesh, 540 eV cutoff, all bands, 360 eV response cutoff): 2.0 min on 16 vCPUs (AMD EPYC).", "VASP, RPA@r²SCAN total energy at reduced cutoffs with its ground state, 2 runs (2 atoms, 400 eV cutoff, bands to 220 eV, 150 eV response cutoff): 20 s (5×5×5 k-mesh) and 22 s (4×4×4 k-mesh) on 16 vCPUs (AMD EPYC).", "Together these used 56 vCPU-minutes."]}}